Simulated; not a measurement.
{"formula": "CsAg2HfF8", "space_group": "C2/m", "property": "orbital make-up of the electronic states", "method": {"name": "r²SCAN, with Löwdin's projections of the states", "program": "our DFT code", "known_error": "In our tests on 61 crystals, our DFT code and VASP agreed within 0.05 eV on a centre and 1 point on a share nine times in ten, but another choice of orbitals often changes a share by 10 to 60% of itself, and typically moves a centre by 0.1 eV, or by 0.3 for an early metal's d and 0.7 for a metal's p."}, "notes": ["Our DFT code projects the states on free atoms' orbitals, made orthogonal by Löwdin's method, and our own script averages over energy, so counts and shares are approximate.", "A shell's centre is the mean energy of the middle 80% of its filled states, over all its element's atoms, and its marks are the means around their 10% and 90% points. Its count includes its share of the bonds, so a formally empty shell has one too.", "What a shell has below the lowest energy that is counted, as in the 2s bands of N, O and F, is left out, so its count can be short.", "Energies are from the valence-band top, and states are counted down to −12 eV, or −17 for Cs 5p. A shell may have gaps between its marks, so its centre is a mean and needn't be a level. Weight in a distant band can pull a mark far out, and the centre too.", "The shares of the highest filled and the lowest empty state are means over any states that are degenerate with them. Those within 0.3 eV can differ, since a flatter band nearby can outweigh that state.", "The rest of the states lies in shells that aren't named, such as most elements' outer s, or in no orbital, as between the atoms. Most metals' empty p shells aren't projected on, so their neighbours' counts and shares take in part of that weight.", "The empty d shell of Cs isn't projected on, so the other atoms' shares take in part of that weight.", "These states are calculated without spin–orbit coupling, which would split Cs 5p and Hf 5d.", "The remaining notes are on the crystal's structure and ground state.", "r²SCAN can choose the wrong magnetic order, or give one to a crystal that really has none."], "caution": "The crystal's structure or ground state is in some doubt; see the notes after the results.", "structure": {"cell": {"a": 8.49, "b": 6.745, "c": 8.378, "beta": 109.53}, "sites": [["Cs", "2a", 0, 0, 0], ["Ag", "4i", 0.4496, 0, 0.7774], ["Hf", "2c", 0, 0, 0.5], ["F", "4i", 0.2456, 0, 0.5318], ["F", "4i", 0.3459, 0, 0.9891], ["F", "8j", 0.041, 0.2054, 0.6816]], "relaxed_in": "r²SCAN", "starting_structure": "a calculated one from the Alexandria database"}, "values": {"filled_shells": {"Cs 5p": {"electrons_per_atom": 6.0, "centre_eV": -6.51, "lower_mark_eV": -6.6, "upper_mark_eV": -5.3}, "Ag 4d": {"electrons_per_atom": 9.6, "centre_eV": -1.86, "lower_mark_eV": -4.3, "upper_mark_eV": -0.7}, "Hf 5d": {"electrons_per_atom": 1.4, "centre_eV": -4.93, "lower_mark_eV": -5.7, "upper_mark_eV": -3.6}, "F 2p": {"electrons_per_atom": 5.6, "centre_eV": -3.79, "lower_mark_eV": -5.3, "upper_mark_eV": -2.0}}, "shares_within_0.3_eV_of_the_valence_band_top_percent": {"Ag 4d": 66, "F 2p": 30, "Hf 5d": 1, "the rest": 4}, "shares_within_0.3_eV_of_the_conduction_band_bottom_percent": {"Ag 4d": 61, "F 2p": 36, "the rest": 3}, "shares_of_the_highest_filled_state_percent": {"Ag 4d": 65, "F 2p": 32, "the rest": 3}, "shares_of_the_lowest_empty_state_percent": {"Ag 4d": 62, "F 2p": 34, "Hf 5d": 1, "the rest": 4}, "other_spins_edge_below_the_valence_band_top_eV": 0.31, "other_spins_edge_above_the_conduction_band_bottom_eV": 3.27, "top_and_bottom_have_opposite_spins": false}, "ground_state": {"method": "r²SCAN", "program": "our DFT code", "energy_above_hull_meV_per_atom": 89, "magnetic_order": "ferromagnetic", "kind_of_order_is_decided_in_this_method": false}, "notes_on_the_results": {"notes": ["The highest energy at which Cs 5p holds most of the states is −6.31 eV, and the next band begins 0.40 eV above that.", "The remaining notes are on the crystal's structure and ground state.", "The magnetic order is undecided, since the lowest states are too close to rank with confidence.", "The gap depends on the order: in r²SCAN and on the same k-points, another state, with opposed spins and no net moment, has a gap that is 0.12 eV wider.", "In r²SCAN, a gap as narrow as this crystal's is often half the real one, or less."]}, "run_times": {"this_property": ["Our DFT code, r²SCAN single point with density of states (12 atoms, 144 k-points, 847-point k-mesh for the density of states, spin-polarised): 83 s on 16 vCPUs (Intel Xeon)."]}}